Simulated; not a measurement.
{"formula": "Mn2RuIr", "space_group": "P4/mmm", "property": "Bader charges", "method": {"name": "r²SCAN, with Bader's analysis of the density", "program": "our DFT code", "known_error": "In our tests on over 100 crystals, our DFT code's and VASP's mean charges of an element differed by 0.01 e in the median, and by about 0.3 e at most, in perchlorates, where our DFT code's match a calculation with all the electrons."}, "notes": ["A Bader charge is not an oxidation state: in a salt it's usually smaller, and in an alloy it also counts how the atoms share the space.", "Our own script averages the atoms' charges, and gives any maximum of the density on a bond between two like atoms of a non-metal or metalloid to those atoms.", "Electrons between the atoms, as in an electride, count as an atom's unless the density has a maximum there.", "The values leave out spin–orbit coupling.", "The remaining notes are on the crystal's structure and ground state.", "r²SCAN can give a metal moments that are too large, or that the real one lacks, and can choose the wrong order.", "r²SCAN's large moments on Mn made several metals' volumes over 5% too large in our tests."], "caution": "The crystal's structure or ground state is in some doubt; see the notes after the results.", "values": {"mean_charges_e": {"Mn": 0.73, "Ru": -0.39, "Ir": -1.06}, "mean_basin_volumes_Å3": {"Mn": 10.0, "Ru": 15.5, "Ir": 18.2}}, "structure": {"cell": {"a": 3.846, "c": 3.631}, "sites": [["Mn", "2e", 0, 0.5, 0.5], ["Ru", "1a", 0, 0, 0], ["Ir", "1c", 0.5, 0.5, 0]], "relaxed_in": "r²SCAN", "starting_structure": "a calculated one from the Open Quantum Materials Database"}, "ground_state": {"method": "r²SCAN", "program": "our DFT code", "energy_above_hull_meV_per_atom": 12, "magnetic_order": "antiferromagnetic"}, "notes_on_the_results": {"notes": ["The remaining notes are on the crystal's structure and ground state.", "The crystal's relaxation moved far from the starting structure.", "The crystal's relaxation began in space group Pmm2 with 4 atoms in the primitive cell, and ended within 0.03 Å of the higher symmetry of space group P4/mmm."]}, "run_times": {"this_property": ["Our DFT code, r²SCAN single point with Bader charges (4 atoms, 3,744 k-points, spin-polarised): 43 s on 16 vCPUs (AMD EPYC)."]}}